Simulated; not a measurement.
{"formula": "U2Ru2Sn", "space_group": "P4/mbm", "property": "phonon-limited electrical resistivity", "method": {"name": "An attempt at harmonic phonons and their coupling to the electrons by linear response in r²SCAN, without spin–orbit coupling", "program": "dft", "known_error": "In our tests, several metals that have been made had an imaginary phonon in PBEsol, and of the 48 that didn't, three had one in r²SCAN. None of those had U or a heavier element."}, "notes": ["The run wasn't on the structure given, but on the one to which it relaxes again in r²SCAN without moments.", "The remaining notes are on the crystal's structure and ground state.", "A partly filled 5f shell has several states in r²SCAN, and a calculation can end in one that is up to 0.1 eV per atom above the lowest, with another gap and another ranking of the magnetic orders. In our tests, r²SCAN's volumes for metals with moments on uranium ran from 4% too small to 7% too large.", "DFT can miss strong correlation in the 5f bands of uranium, so the real states at the Fermi level may be quite different.", "r²SCAN can give a metal moments that are too large, or that the real one lacks, and can choose the wrong order."], "caution": "The crystal's structure or ground state is in some doubt; see the notes after the results.", "structure": {"cell": {"a": 7.533, "c": 3.559}, "sites": [["U", "4g", 0.1644, 0.6644, 0], ["Ru", "4h", 0.3573, 0.8573, 0.5], ["Sn", "2b", 0, 0, 0.5]], "relaxed_in": "r²SCAN", "starting_structure": "a calculated one from the Materials Project"}, "values": {"resistivity_300K_microohm_cm": null}, "ground_state": {"method": "r²SCAN", "program": "dft", "energy_above_hull_meV_per_atom": 14, "magnetic_order": "ferromagnetic"}, "notes_on_the_results": {"notes": ["No value is given. The ground state has moments, which a run in PBEsol didn't keep, and this calculation is of the crystal without them. r²SCAN treats the f electrons of U as ordinary band electrons, which is wrong where they are nearly localised.", "In r²SCAN it has an imaginary harmonic phonon, of 3.3i meV at q = (0, 0, 0.5) in the reciprocal axes of the cell that is given. The crystal may distort, or be held by its atoms' own motion, or the functional may be wrong. A mode this small can also come from too few k-points. In that phonon, Ru has 63% of the atoms' mean square displacement and U 37%. That displacement is 63% along c and 37% in the plane of a and b. Of the mean square motion between Ru and its nearest neighbours (U, Sn and Ru), 1% is along the bonds and the rest across them.", "The remaining notes are on the crystal's structure and ground state.", "The ground state's moments on uranium are the spins alone, without the orbital moments that spin–orbit coupling brings. The real moments on uranium, and their order, may be quite different, and in many such metals they vanish.", "Spin–orbit coupling takes the ground state's density of states at the Fermi level from 0.97 to 1.20 per eV per atom. So large a change may come from a sharp peak, and is then unreliable."]}, "run_times": {"this_property": ["r²SCAN single point, 2 runs (10 atoms): 10 s (63 k-points) and 24 s (448 k-points) on 4 vCPUs (Intel Xeon).", "r²SCAN relaxation (10 atoms, 192 k-points, 8 steps): 41 s on 16 vCPUs (AMD EPYC).", "r²SCAN DFPT electron–phonon coupling with its ground state, Boltzmann resistivity and Eliashberg equations, stopped early after an imaginary phonon (10 atoms, 216 k-points, 8-point q-mesh): 6.3 min on 60 vCPUs (Intel Xeon).", "Together these used 6.5 vCPU-hours."]}}